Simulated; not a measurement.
{"formula": "Ba2ZnAl5", "space_group": "Cmcm", "property": "plasma frequency and Fermi velocity", "method": {"name": "r²SCAN", "program": "The DFT code and BoltzTraP2 26.3.1", "known_error": "In our tests on 28 metals, its plasma frequencies missed the measured ones by 13% in the median and were mostly too high, most of all in the magnets Fe and FeSn, at 1.7 and 2.6 times the measured."}, "notes": ["BoltzTraP2 interpolated the bands from 4560 irreducible k-points. The sums over the Fermi surface are at 300 K, without spin–orbit coupling. The plasma frequency is Drude's, unscreened. All electrons are taken to have one mean free path λ, which isn't calculated. Correlations that make electrons heavier are left out.", "These are the figures of the magnetic order that is given, and can change much with that order."], "caution": "The crystal's structure or ground state is in some doubt; see the notes after the results.", "structure": {"cell": {"a": 4.74, "b": 17.611, "c": 9.608}, "sites": [["Ba", "4a", 0, 0, 0], ["Ba", "4c", 0, 0.1984, 0.25], ["Zn", "4c", 0, 0.5564, 0.25], ["Al", "4c", 0, 0.4035, 0.25], ["Al", "8f", 0, 0.1891, 0.6086], ["Al", "8f", 0, 0.3501, 0.5164]], "relaxed_in": "r²SCAN", "starting_structure": "a calculated one from the Alexandria database"}, "values": {"plasma_frequency_eV": 2.65, "rms_fermi_velocity_1e5_m_per_s": 3.89, "resistivity_times_mean_free_path_1e-16_ohm_m2": 29.4, "lowest_plasma_frequency_eV": 2.21, "highest_plasma_frequency_eV": 2.95, "resistivity_times_mean_free_path_along_best_axis_1e-16_ohm_m2": 24.2, "resistivity_times_mean_free_path_along_worst_axis_1e-16_ohm_m2": 40.6, "spin_polarisation_of_current_percent": -10}, "ground_state": {"method": "r²SCAN", "program": "dft", "energy_above_hull_meV_per_atom": 88, "magnetic_order": "ferromagnetic", "kind_of_order_is_decided_in_this_method": false}, "notes_on_the_results": {"notes": ["The plasma frequency is 2.95 eV along c, 2.73 along a and 2.21 along b, with a root mean square of 2.65.", "The resistivity times λ is 24.2 × 10⁻¹⁶ Ω m² along c, 27.7 along a and 40.6 along b, with a harmonic mean of 29.4.", "The mean plasma frequency is 1.78 eV for the majority spin and 1.96 eV for the minority spin, which add in squares. In these sums the two spins have 0.23 and 0.22 states per eV and atom, with root-mean-square velocities of 3.67 and 4.10 × 10⁵ m/s. With one relaxation time, the current's spin polarisation is 10%, in favour of the minority spin.", "The remaining notes are on the crystal's structure and ground state.", "The magnetic order is undecided, since no order with opposed spins was tried. DFT often gives a metal weak moments that the real one lacks, so this one's may not be real."]}, "run_times": {"this_property": ["r²SCAN single point with band energies, 16 runs (16 atoms, 270 k-points, spin-polarised): from 25 s (bands at 45 k-points) to 85 s (bands at 912 k-points) on 16 vCPUs (AMD EPYC), summing to 17 min.", "BoltzTraP2, band interpolation and Boltzmann transport, 5 runs (16 atoms, 14 bands): from 4 s (45 irreducible k-points) to 23 s (1,672 irreducible k-points) on 4 vCPUs (AMD EPYC), summing to 47 s.", "BoltzTraP2, band interpolation and Boltzmann transport (16 atoms, 14 bands, 4,560 irreducible k-points): 70 s on 32 vCPUs (AMD EPYC).", "Together these used 5.2 vCPU-hours."]}}